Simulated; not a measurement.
{"formula": "ScHfPd3", "space_group": "C2/m", "property": "Bader charges", "method": {"name": "r²SCAN, with Bader's analysis of the density", "program": "our DFT code", "known_error": "In our tests on over 100 crystals, our DFT code's and VASP's mean charges of an element differed by 0.01 e in the median, and by about 0.3 e at most, in perchlorates, where our DFT code's match a calculation with all the electrons."}, "notes": ["Sites are numbered by element in the order of the structure's list, and are given only where an element's atoms differ by 0.05 e or more.", "A Bader charge is not an oxidation state: in a salt it's usually smaller, and in an alloy it also counts how the atoms share the space.", "Our own script averages the atoms' charges, and gives any maximum of the density on a bond between two like atoms of a non-metal or metalloid to those atoms.", "Electrons between the atoms, as in an electride, count as an atom's unless the density has a maximum there.", "The values leave out spin–orbit coupling."], "values": {"mean_charges_e": {"Sc": 1.58, "Hf": 1.65, "Pd": -1.08}, "charges_of_unlike_sites_e": {"Pd1": -1.09, "Pd2": -1.01, "Pd3": -1.13}, "mean_basin_volumes_Å3": {"Sc": 10.7, "Hf": 13.6, "Pd": 20.5}}, "structure": {"cell": {"a": 9.601, "b": 3.913, "c": 9.16, "beta": 92.89}, "sites": [["Sc", "4i", 0.1433, 0, 0.0754], ["Hf", "4i", 0.3551, 0, 0.4206], ["Pd", "4i", 0.0578, 0, 0.3626], ["Pd", "4i", 0.2514, 0, 0.7491], ["Pd", "4i", 0.4424, 0, 0.1408]], "relaxed_in": "r²SCAN", "starting_structure": "a calculated one from the Alexandria database"}, "ground_state": {"method": "r²SCAN", "program": "our DFT code", "energy_above_hull_meV_per_atom": 74, "magnetic_order": "none"}, "run_times": {"this_property": ["Our DFT code, r²SCAN single point with Bader charges (10 atoms, 588 k-points): 31 s on 16 vCPUs (Intel Xeon)."]}}